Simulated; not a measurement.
{"formula": "TmRhIn", "space_group": "P-62m", "property": "optical response and colour of a metal", "method": {"name": "r²SCAN", "program": "our DFT code", "known_error": "In our tests on 21 metals, its reflectance near 633 nm missed the measured one by 4 percentage points in the median, but by 19 to 28 in copper, TiN and AuAl₂, and in an earlier test by 38 in VN."}, "notes": ["The spectrum is that of independent particles, without local fields or spin–orbit coupling. The free electrons' damping isn't calculated, but taken as 0.1 eV. The transitions between bands are smeared by 0.1 eV, and their lifetimes, which would smooth peaks and dips, are left out.", "A reflectance is a flat surface's at normal incidence, and the colour is that of its mirror reflection in daylight. They and ε are means over polarisations. The film is free-standing and has that mean ε, and the sunlight is AM1.5G. The sphere is far smaller than the wavelength, and a value for a range is a mean over photon energy. The dip is the lowest clear local minimum from 390 to 750 nm, and its place is only rough.", "The 4f electrons of Tm are held in the core, so every transition from or to them is missing.", "The lowest plasmon is taken as the first energy at which ε₁ rises through zero with an ε₂ under 2, or under 5 if that zero is sharp. The strongest peak of energy loss can lie far higher. Over 8 eV ε₁ often grazes zero, so the plasmon can be many eV wide, and another zero could have counted. Its energy hasn't been tested against measurement.", "The remaining notes are on the crystal's structure and ground state.", "A real form can lie above another if it is made at high pressure or temperature. DFT can also misrank two forms, as r²SCAN puts rutile above anatase, and hcp Co above bcc.", "Tm is calculated as trivalent, with its 4f electrons held in the core, so their moment and levels are left out. Its PAW file is pslibrary's, regenerated with an added f projector that was set by agreement with VASP."], "caution": "The crystal's structure or ground state is in some doubt; see the notes after the results.", "structure": {"cell": {"a": 7.453, "c": 3.817}, "sites": [["Tm", "3f", 0.4054, 0, 0], ["Rh", "1a", 0, 0, 0], ["Rh", "2d", "1/3", "2/3", 0.5], ["In", "3g", 0.7404, 0, 0.5]], "relaxed_in": "r²SCAN", "starting_structure": "a measured one from the Crystallography Open Database"}, "values": {"unscreened_plasma_energy_of_free_electrons_eV": 3.37, "least_unscreened_plasma_energy_over_polarisations_eV": 2.92, "polarisation_of_plasmon_and_onset": "along c", "lowest_plasmon_eV": 13.67, "interband_onset_eV": null, "reflectance_percent": {"450 nm": 54, "550 nm": 44, "633 nm": 48, "650 nm": 50}, "permittivity_at_633_nm": {"ε1": -1.5, "ε2": 12}, "dip_in_reflectance": {"wavelength_nm": 550, "reflectance_percent": 44}, "interband_ε2": {"0.5 eV": 100, "0.75 eV": 72, "1 eV": 38, "1.25 eV": 28, "1.5 eV": 18, "2 eV": 12, "3 eV": 13, "5 eV": 7.1}, "plasmonic_quality_−ε1/ε2_at_633_nm": 0.12, "colour_CIELAB": {"L*": 74, "a*": 4, "b*": -6, "C*": 7}, "sunlight_absorbed_by_an_opaque_piece_percent": 40, "daylight_through_a_10_nm_film_percent": 32, "width_of_hyperbolic_range_eV": 0.0, "absorption_of_a_small_sphere_in_water_um2_per_um3": {"400 to 700 nm": 18, "700 to 1350 nm": 6.1}, "mean_interband_ε2_from_800_to_2500_nm": 48}, "ground_state": {"method": "r²SCAN", "program": "our DFT code", "energy_above_hull_meV_per_atom": 8, "magnetic_order_without_4f_moments": "none"}, "notes_on_the_results": {"notes": ["The free electrons' plasma energy is 3.37 eV (2.9 across c and 4.1 along c). The plasmon is given for light polarised along c, where the crystal conducts best. That polarisation's ε₁ first rises through zero at 2.17 eV, but with an ε₂ of 14 that is too damped to count as a plasmon. The lowest zero that is sharp, or has little loss, is the plasmon at 13.67 eV.", "Up to 8 eV, the mean ε₂ of the transitions between bands has a local peak of 18 at 2.6 eV. For light polarised along c, the ε₂ of the transitions between bands is already over 1 at 0.3 eV, the lowest energy that is looked at, so no onset is given. A clear window, in which it stays under 1 just above the plasmon, is looked for only where the plasmon lies under 5 eV.", "At 633 nm, depending on the polarisation, it reflects 46% across c and 53% along c, a contrast of 8 points by the unrounded values.", "The absorption of a small sphere of it in water has no strong, clear peak between 0.5 and 5 eV, but rises to 72 μm² per μm³ by 5 eV. The sphere's plasmon needs ε₁ near −3.5 and a small ε₂.", "From 2.43 eV to 2.65 eV, ε₁ is negative for one polarisation and positive for another, and that is the widest of several such stretches. But to count as hyperbolic it has to be larger in size than ε₂ in both, and no such range is 0.05 eV wide. Within that stretch it comes nearest at 2.62 eV, where ε is 1.4 + 19i across c and −0.88 + 15i along c.", "The remaining notes are on the crystal's structure and ground state.", "The crystal lies 8 meV per atom above another structure of this formula, one built by analogy with a form of LuRhIn, in space group Pnma."]}, "run_times": {"this_property": ["Our DFT code, r²SCAN single point with independent-particle optics (9 atoms, 432 k-points, 83 empty bands): 45 min on 4 vCPUs (AMD EPYC)."]}}